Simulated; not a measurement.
{"formula": "Mg2RhAg", "space_group": "Fm-3m", "property": "optical response and colour of a metal", "method": {"name": "r²SCAN", "program": "dft", "known_error": "In our tests on 21 metals, its reflectance near 633 nm missed the measured one by 4 percentage points in the median, but by 19 to 28 in copper, TiN and AuAl₂, and in an earlier test by 38 in VN."}, "notes": ["The spectrum is that of independent particles, without local fields or spin–orbit coupling. The free electrons' damping isn't calculated, but taken as 0.1 eV. The transitions between bands are smeared by 0.1 eV, and their lifetimes, which would smooth peaks and dips, are left out.", "A reflectance is a flat surface's at normal incidence, and the colour is that of its mirror reflection in daylight. They and ε are means over polarisations. The film is free-standing and has that mean ε, and the sunlight is AM1.5G. The sphere is far smaller than the wavelength, and a value for a range is a mean over photon energy. The dip is the lowest clear local minimum from 390 to 750 nm, and its place is only rough.", "r²SCAN puts the filled d bands of Ag too high, so any transitions from them begin too low, in a true metal by some tenths of an eV.", "The lowest plasmon is taken as the first energy at which ε₁ rises through zero with an ε₂ under 2, or under 5 if that zero is sharp. The strongest peak of energy loss can lie far higher. Over 8 eV ε₁ often grazes zero, so the plasmon can be many eV wide, and another zero could have counted. Its energy hasn't been tested against measurement."], "structure": {"cell": {"a": 6.359}, "sites": [["Mg", "8c", 0.25, 0.25, 0.25], ["Rh", "4a", 0, 0, 0], ["Ag", "4b", 0.5, 0.5, 0.5]], "relaxed_in": "r²SCAN", "starting_structure": "a calculated one from the Materials Project"}, "values": {"unscreened_plasma_energy_of_free_electrons_eV": 6.69, "lowest_plasmon_eV": 10.97, "interband_onset_eV": null, "reflectance_percent": {"450 nm": 44, "550 nm": 58, "633 nm": 67, "650 nm": 68}, "permittivity_at_633_nm": {"ε1": -9.8, "ε2": 10}, "dip_in_reflectance": {"wavelength_nm": 460, "reflectance_percent": 44}, "interband_ε2": {"0.5 eV": 40, "0.75 eV": 33, "1 eV": 11, "1.25 eV": 11, "1.5 eV": 12, "2 eV": 9.4, "3 eV": 12, "5 eV": 2.7}, "plasmonic_quality_−ε1/ε2_at_633_nm": 0.95, "colour_CIELAB": {"L*": 81, "a*": 4, "b*": 13, "C*": 14}, "sunlight_absorbed_by_an_opaque_piece_percent": 30, "daylight_through_a_10_nm_film_percent": 41, "absorption_of_a_small_sphere_in_water_um2_per_um3": {"400 to 700 nm": 25, "700 to 1350 nm": 4.9}, "mean_interband_ε2_from_800_to_2500_nm": 20}, "ground_state": {"method": "r²SCAN", "program": "dft", "energy_above_hull_meV_per_atom": 22, "magnetic_order": "none"}, "notes_on_the_results": {"notes": ["The mean ε₁ first rises through zero at 5.44 eV, but with an ε₂ of 2.6 that is too damped to count as a plasmon. With such a loss a zero counts only if its width is under a fifth of its energy, and this one's width is 1.52 eV. The lowest zero that is sharp, or has little loss, is the plasmon at 10.97 eV.", "Up to 8 eV, the mean ε₂ of the transitions between bands has local peaks of 13 at 1.6 eV, 12 at 3.0 eV and 3.4 at 7.2 eV. It is already over 1 at 0.3 eV, the lowest energy that is looked at, so no onset is given. A clear window, in which it stays under 1 just above the plasmon, is looked for only where the plasmon lies under 5 eV.", "Between 0.5 and 5 eV, a small sphere of it in water absorbs with its most prominent peak at 4.64 eV, where its cross-section for each volume is 140 μm² per μm³ and ε is −2.4 + 3.2i. The sphere's plasmon needs ε₁ near −3.5 and a small ε₂.", "The remaining notes are on the crystal's structure and ground state.", "The crystal lies 22 meV per atom above another structure of this formula, one from OQMD in space group P4/mmm."]}, "run_times": {"this_property": ["r²SCAN single point with independent-particle optics (4 atoms, 1,024 k-points, 55 bands, k·p interpolation between the k-points): 12 s on 4 vCPUs (AMD EPYC)."]}}